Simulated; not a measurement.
{"formula": "Li3Tb2DyS6", "space_group": "C2/m", "property": "Bader charges", "method": {"name": "r²SCAN, with Bader's analysis of the density", "program": "our DFT code", "known_error": "In our tests on ten compounds of lanthanides with 4f in the core, our DFT code's charge on the lanthanide was 0.03 to 0.08 e higher than VASP's, and no other element's differed by more."}, "notes": ["A Bader charge is not an oxidation state: in a salt it's usually smaller, and in an alloy it also counts how the atoms share the space.", "Our own script averages the atoms' charges, and gives any maximum of the density on a bond between two like atoms of a non-metal or metalloid to those atoms.", "The remaining notes are on the crystal's structure and ground state.", "Tb and Dy are calculated as trivalent, with their 4f electrons held in the core, so those moments and levels are left out. Their PAW files are pslibrary's, regenerated with an added f projector that was set by agreement with VASP.", "The gap in r²SCAN is usually too narrow, but the 4f levels that are left out, above all Pr's and Tb's, can really lie inside a wide gap, and make the real one narrower still."], "structure": {"cell": {"a": 6.785, "b": 11.753, "c": 6.576, "beta": 110.11}, "sites": [["Li", "2a", 0, 0, 0], ["Li", "4g", 0, 0.3337, 0], ["Tb", "4h", 0, 0.1667, 0.5], ["Dy", "2d", 0, 0.5, 0.5], ["S", "4i", 0.2513, 0, 0.75], ["S", "8j", 0.2494, 0.334, 0.7502]], "relaxed_in": "r²SCAN", "starting_structure": "a calculated one from the Alexandria database"}, "values": {"mean_charges_e": {"Li": 0.91, "Tb": 1.94, "Dy": 1.95, "S": -1.43}, "mean_basin_volumes_Å3": {"Li": 4.0, "Tb": 15.7, "Dy": 15.3, "S": 31.3}}, "ground_state": {"method": "r²SCAN", "program": "our DFT code", "energy_above_hull_meV_per_atom": 0, "magnetic_order_without_4f_moments": "none"}, "run_times": {"this_property": ["Our DFT code, r²SCAN single point with Bader charges (12 atoms, 180 k-points): 52 s on 4 vCPUs (Intel Xeon)."]}}